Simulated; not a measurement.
{"formula": "V3Ni4Si4", "space_group": "Immm", "property": "magnetic moments under pressure", "method": {"name": "r²SCAN, from cells of slightly less and more volume with the shape and atoms relaxed, at 0 K", "program": "dft", "known_error": "In our tests of r²SCAN on three strongly magnetic metals, the net moment's fall with pressure was within 12% of the measured one in two of them, but three times too small in YFe₂, and in 29 crystals whose d ln m/d ln V was 1 or more, another meta-GGA found no magnetic order in half, and typically differed by a factor of two in the rest."}, "notes": ["The remaining notes are on the crystal's structure and ground state.", "r²SCAN can give a metal moments that are too large, or that the real one lacks, and can choose the wrong order."], "caution": "The crystal's structure or ground state is in some doubt; see the notes after the results.", "structure": {"cell": {"a": 3.616, "b": 6.351, "c": 11.891}, "sites": [["V", "2a", 0, 0, 0], ["V", "4j", 0.5, 0, 0.3789], ["Ni", "8l", 0, 0.3049, 0.3249], ["Si", "4h", 0, 0.188, 0.5], ["Si", "4i", 0, 0, 0.2228]], "relaxed_in": "r²SCAN", "starting_structure": "a calculated one from the Alexandria database"}, "values": {"log_moment_slope_with_log_volume": 1.99, "hydrostatic_bulk_modulus_GPa": 173}, "ground_state": {"method": "r²SCAN", "program": "dft", "energy_above_hull_meV_per_atom": 54, "magnetic_order": "antiferromagnetic"}, "notes_on_the_results": {"notes": ["With 2% less and more volume (steps of 0.02 in ln V), and the shape and atoms relaxed, in the same magnetic order, the pressure changes by +3.61 and −3.30 GPa, which is a bulk modulus of 173 GPa. Each 1% of volume changes a by 0.37%, b by 0.35% and c by 0.29%.", "The integral of the spin density's size, which is 0.60 μB per atom, changes by −4.04% when squeezed and by +3.92% when stretched, so d ln m/d ln V is 1.99.", "The remaining notes are on the crystal's structure and ground state.", "In its magnetic order, a distortion strains the crystal by up to 0.7% and shifts atoms by up to 0.01 Å, which is averaged out in the structure that is given."]}, "run_times": {"this_property": ["r²SCAN relaxation in a fixed cell, 7 runs (22 atoms, 360 k-points, spin-polarised): from 47 s (4 steps) to 2.1 min (3 steps) on 16 vCPUs, summing to 9.7 min."]}}